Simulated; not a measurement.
{"formula": "Sr3Au9Sn2", "space_group": "Immm", "property": "Bader charges", "method": {"name": "r²SCAN, with Bader's analysis of the density", "program": "our DFT code", "known_error": "In our tests on over 100 crystals, our DFT code's and VASP's mean charges of an element differed by 0.01 e in the median, and by about 0.3 e at most, in perchlorates, where our DFT code's match a calculation with all the electrons."}, "notes": ["Sites are numbered by element in the order of the structure's list, and are given only where an element's atoms differ by 0.05 e or more.", "A Bader charge is not an oxidation state: in a salt it's usually smaller, and in an alloy it also counts how the atoms share the space.", "Our own script averages the atoms' charges, and gives any maximum of the density on a bond between two like atoms of a non-metal or metalloid to those atoms.", "Electrons between the atoms, as in an electride, count as an atom's unless the density has a maximum there.", "The values leave out spin–orbit coupling."], "structure": {"cell": {"a": 4.726, "b": 9.705, "c": 14.086}, "sites": [["Sr", "2a", 0, 0, 0], ["Sr", "4i", 0, 0, 0.2849], ["Au", "2d", 0.5, 0, 0.5], ["Au", "8l", 0, 0.2896, 0.1407], ["Au", "8l", 0, 0.3599, 0.3429], ["Sn", "4h", 0, 0.1836, 0.5]], "relaxed_in": "r²SCAN", "starting_structure": "a calculated one from the Alexandria database"}, "values": {"mean_charges_e": {"Sr": 1.47, "Au": -0.6, "Sn": 0.49}, "charges_of_unlike_sites_e": {"Sr1": 1.51, "Sr2": 1.46, "Au1": -0.54, "Au2": -0.56, "Au3": -0.65}, "mean_basin_volumes_Å3": {"Sr": 18.5, "Au": 24.8, "Sn": 21.9}}, "ground_state": {"method": "r²SCAN", "program": "our DFT code", "energy_above_hull_meV_per_atom": 30, "magnetic_order": "none"}, "run_times": {"this_property": ["Our DFT code, r²SCAN single point with Bader charges (14 atoms, 288 k-points): 18 s on 16 vCPUs (AMD EPYC)."]}}